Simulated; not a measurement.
{"material": "Ni2Si", "space_group": "Pnma (62)", "method": "Plane-wave PAW DFT in our DFT code, on a perfect, fully ordered crystal, which may really be disordered, or stable only at another pressure or temperature. The main method, r²SCAN, relaxed it at 0 K within its space group, and searched its primitive cell for a lower electronic or magnetic state. Its Fermi surface is in r²SCAN, PBEsol, LAK (the meta-GGA of Lebeda, Aschebrock and Kümmel) and HSE06, all from that structure and any moments, with no further search. Spin–orbit coupling is left out unless it's named. The interpolated bands were cut into sheets at a row of energies, for a thermal mean at 295 K, and Chambers's formula was summed over the electrons' semiclassical orbits on them, without magnetic breakdown. Except in any section on phonons, the scattering isn't calculated. Every state is assumed to have either the same mean free path λ or the same relaxation time, whose size then cancels from the weak-field Hall coefficient. In r²SCAN, PBEsol and LAK the sheets are the program's coarser ones, since the run with the usual ones failed. The Hall tensors for assumed scattering in r²SCAN, PBEsol and LAK, at 295 K, and any bands' parts of them, come instead from further runs, in which our own code summed the weak-field limit of Chambers's formula over the sheets' triangles, with no orbits. Those sheets were cut at the usual accuracy, though in r²SCAN, PBEsol and LAK without the program's optional refinement.", "definitions": "The Hall tensor R is that of E = (R B) × J, and is negative for electrons. Its mean is a third of its trace. The Hall density is 1/|eR|, from that mean, and counts the carriers only for a single round pocket. ρλ is the resistivity times an equal path, and its mean is that of the mean conductivity. The Hall mobility is the size of the mean R over the mean resistivity, so in an anisotropic metal it mixes directions. It's left out where the anisotropy is extreme, or puts it above the mobility for every choice of axes. The ballistic conductance is per area of the named plane. x lies along a, y in the plane of a and b, and z at right angles to both.", "tests": "Our tests, as shares of a Hall tensor's largest component (or of 0.5e-10 m³/C, if that is more), for assumed scattering: in the main method, finer meshes and sheets moved about 4,000 metals' tensors at 0 K by a median 0.3%, about one in 100 by over 10%, and the worst by 56%. Our own sum over the triangles stands in for the orbits where the usual sheets failed, where ρλ differs over tenfold between directions, or where the tensors at 0 and 295 K lie very far apart. In PBEsol, VASP with BoltzTraP2 repeated 131 cells of up to 8 atoms within a median 2.5% for equal paths and 5% for equal times, though a tenth were over about 20% off, and the worst 73%. The finer settings moved the mean transverse magnetoresistance at 100 T nm by a median 0.3% of itself and up to 20%, where it's over 0.001%. HSE06's k-mesh is twice as coarse as the others', and neither it nor the phonons' meshes were tested.", "lab_check": "Our Hall coefficients missed their lab check, which was fixed beforehand for equal paths. In 15 nonmagnetic compounds at room temperature, two of them silicides and none an aluminide, the main method's differed from the measured ones by a median 59%, with one sign wrong, and 5 of 14 elements' signs were wrong too. For equal times the compounds' differed by 57%, with no sign wrong. With the phonons' own scattering they differed by 39%, with no sign wrong, in the 14 that gave a value. Most of the measurements are of films or were read off figures, and three doubtful ones were left out. Other studies of three of our worst misses, which we looked for only afterwards, differ from those used by up to tenfold and lie nearer to ours, so these figures may overstate our errors up to twofold.", "series": ["The Ni–Si system: Hall coefficients", "Crystals in Pnma with 4 Si and 4+4 X in the primitive cell: Hall coefficients"], "doubts": ["Some of these results are doubtful; see the notes after them."], "with_the_phonons'_scattering": {"method": "The linearised Boltzmann equation was solved at 295 K, at each functional's own 0 K lattice and without spin–orbit coupling, with harmonic phonons and their couplings from density-functional perturbation theory. It leaves out thermal expansion, anharmonicity, defects and all other scattering. The mean free path is ρλ over the resistivity, averaged over three axes.", "by_method": {"r²SCAN": {"Hall_coefficient_1e-10_m3_C": {"field along a": 0.313, "field along b": -2.03, "field along c": 2.95, "mean": 0.409}, "resistivity_uohm_cm": {"along a": 17.4, "along b": 16.7, "along c": 20.0, "mean": 17.9}, "mean_free_path_nm": 6.39, "Hall_mobility_cm2_V_s": 2.3, "cell_lengths_A": [4.932, 3.698, 7.009]}}, "the_resistivity's_lab_check": "This method missed its lab check. At room temperature the main method differed from the measured phonon-limited resistivities of 10 compounds by a factor of 1.6 on average (7 too low). Studies of one compound can differ by 70%. It differed from 16 less certain values, most of which include defects' resistance, by a factor of 1.9 on average (15 too low)."}, "Hall_coefficient_at_295_K_for_assumed_scattering_1e-10_m3_C": {"r²SCAN": {"equal_mean_free_paths": {"field along a": -0.266, "field along b": -1.81, "field along c": 0.18, "mean": -0.632}, "equal_relaxation_times": {"field along a": 0.587, "field along b": -2.35, "field along c": 2.89, "mean": 0.375}}, "PBEsol": {"equal_mean_free_paths": {"field along a": -0.234, "field along b": -1.73, "field along c": 0.126, "mean": -0.614}, "equal_relaxation_times": {"field along a": 0.599, "field along b": -2.33, "field along c": 2.83, "mean": 0.368}}, "LAK": {"equal_mean_free_paths": {"field along a": -0.238, "field along b": -2.03, "field along c": 0.235, "mean": -0.678}, "equal_relaxation_times": {"field along a": 0.589, "field along b": -2.44, "field along c": 3.0, "mean": 0.386}}, "HSE06": {"equal_mean_free_paths": {"field along a": -0.271, "field along b": -2.36, "field along c": -0.117, "mean": -0.915}, "equal_relaxation_times": {"field along a": 0.626, "field along b": -2.61, "field along c": 2.73, "mean": 0.25}}}, "its_mean_for_equal_paths": {"sign": "All 4 methods with a value have it negative, though they share that assumption.", "range_across_methods_1e-10_m3_C": 0.301, "as_percent_of_their_mean_size": 42.0, "equal_times_give_the_opposite_sign_in": ["r²SCAN", "PBEsol", "LAK", "HSE06"]}, "by_band_in_r²SCAN_for_equal_paths": {"about": "The bands near the Fermi level, upwards in energy, but for those with next to no part. Two that a screw axis sticks together on a face of the zone count as one.", "bands": [{"percent_of_the_conductivity": 37.1, "part_of_the_mean_Hall_coefficient_1e-10_m3_C": 1.03}, {"percent_of_the_conductivity": 62.7, "part_of_the_mean_Hall_coefficient_1e-10_m3_C": -1.61}, {"percent_of_the_conductivity": 0.2, "part_of_the_mean_Hall_coefficient_1e-10_m3_C": -0.056}]}, "magnetoresistance": {"about": "The rise of the resistivity in a field, in % and to no finer than 0.001, for equal paths. It depends only on the field times the path. A mean is over fields and currents along x, y and z. These values have no lab check.", "transverse_mean": {"r²SCAN": {"100 T nm": 0.96, "1000 T nm": 22.0}, "PBEsol": {"100 T nm": 0.98, "1000 T nm": 23.0}, "LAK": {"100 T nm": 0.92, "1000 T nm": 22.0}, "HSE06": {"100 T nm": 0.97, "1000 T nm": 22.0}}, "longitudinal_mean": {"r²SCAN": {"100 T nm": 0.62, "1000 T nm": 13.0}, "PBEsol": {"100 T nm": 0.64, "1000 T nm": 13.0}, "LAK": {"100 T nm": 0.58, "1000 T nm": 12.0}, "HSE06": {"100 T nm": 0.6, "1000 T nm": 12.0}}, "in_r²SCAN_at_100_T_nm": {"field along x": {"current along x": 0.41, "current along y": 0.66, "current along z": 0.55}, "field along y": {"current along x": 0.81, "current along y": 0.73, "current along z": 1.5}, "field along z": {"current along x": 0.94, "current along y": 1.2, "current along z": 0.73}}}, "Fermi_surface": {"r²SCAN": {"rho_lambda_1e-16_ohm_m2": {"along a": 10.6, "along b": 11.5, "along c": 12.4, "mean": 11.5}, "mean_speed_1e5_m_s": 4.56, "ballistic_conductance_1e15_S_m2": {"(001)": 0.601, "(100)": 0.676, "(010)": 0.642, "(110)": 0.671, "(101)": 0.674, "(011)": 0.636, "(111)": 0.664}}, "PBEsol": {"rho_lambda_1e-16_ohm_m2": {"along a": 10.6, "along b": 11.3, "along c": 12.4, "mean": 11.4}, "mean_speed_1e5_m_s": 4.35, "ballistic_conductance_1e15_S_m2": {"(001)": 0.608, "(100)": 0.681, "(010)": 0.651, "(110)": 0.677, "(101)": 0.676, "(011)": 0.645, "(111)": 0.67}}, "LAK": {"rho_lambda_1e-16_ohm_m2": {"along a": 10.8, "along b": 11.8, "along c": 12.5, "mean": 11.7}, "mean_speed_1e5_m_s": 4.52, "ballistic_conductance_1e15_S_m2": {"(001)": 0.592, "(100)": 0.664, "(010)": 0.624, "(110)": 0.658, "(101)": 0.667, "(011)": 0.621, "(111)": 0.652}}, "HSE06": {"rho_lambda_1e-16_ohm_m2": {"along a": 10.9, "along b": 12.4, "along c": 12.8, "mean": 12.0}, "mean_speed_1e5_m_s": 6.52, "ballistic_conductance_1e15_S_m2": {"(001)": 0.574, "(100)": 0.652, "(010)": 0.6, "(110)": 0.644, "(101)": 0.657, "(011)": 0.596, "(111)": 0.636}}}, "at_0_K": {"Hall_coefficient_1e-10_m3_C": {"r²SCAN": {"equal_mean_free_paths": {"field along a": -0.013, "field along b": -1.78, "field along c": -0.108, "mean": -0.635}, "equal_relaxation_times": {"field along a": 0.571, "field along b": -2.39, "field along c": 2.97, "mean": 0.383}}}, "largest_change_of_a_component_with_finer_meshes_and_sheets_in_r²SCAN": {"equal_mean_free_paths": {"1e-10_m3_C": 0.001, "percent_of_the_largest_component": 0.1}, "equal_relaxation_times": {"1e-10_m3_C": 0.002, "percent_of_the_largest_component": 0.1}}}, "copper_calculated_likewise": {"Hall_coefficient_at_295_K_1e-10_m3_C": {"with_the_phonons'_scattering": {"r²SCAN": -0.399, "PBEsol": -0.389, "RPBE": -0.477}, "equal_mean_free_paths": {"r²SCAN": -0.357, "PBEsol": -0.358, "LAK": -0.35, "HSE06": -0.375}, "equal_relaxation_times": {"r²SCAN": -0.452, "PBEsol": -0.453, "LAK": -0.444, "HSE06": -0.472}}, "transverse_magnetoresistance_at_100_T_nm_percent": {"r²SCAN": 0.027, "PBEsol": 0.027, "LAK": 0.027, "HSE06": 0.028}}, "structure_in_r²SCAN": {"conventional_cell": {"lengths_A": [4.9316, 3.6976, 7.0088], "angles_deg": [90.0, 90.0, 90.0]}, "primitive_vectors_A": [[4.9316, 0.0, 0.0], [0.0, 3.6976, 0.0], [0.0, 0.0, 7.0088]], "fractional_sites": [["Si", 0.7902, 0.25, 0.1144], ["Si", 0.2098, 0.75, 0.8856], ["Si", 0.2902, 0.25, 0.3856], ["Si", 0.7098, 0.75, 0.6144], ["Ni", 0.9576, 0.25, 0.794], ["Ni", 0.0424, 0.75, 0.206], ["Ni", 0.4576, 0.25, 0.706], ["Ni", 0.5424, 0.75, 0.294], ["Ni", 0.8293, 0.25, 0.4401], ["Ni", 0.1707, 0.75, 0.5599], ["Ni", 0.3293, 0.25, 0.0599], ["Ni", 0.6707, 0.75, 0.9401]]}, "notes_on_the_results": {"doubts": ["In HSE06 the program warned of a possible lower state, with a gap or unpaired spins, though true metals can get that warning too. None was searched for.", "The mean Hall coefficient's sign depends on the scattering: r²SCAN's for equal paths is the opposite of that for equal times and the phonons' own scattering in r²SCAN, and so may be wrong.", "In r²SCAN its bands' parts of the mean Hall coefficient for equal paths nearly cancel, so unequal scattering could change even its sign."]}, "run_times": ["r²SCAN relaxation of the crystal, with a search for lower electronic states, in our DFT code (12 atoms): 155 s on 16 vCPUs (AMD EPYC).", "r²SCAN Fermi sheets at 295 K, with their orbits in a magnetic field, in our DFT code, in which at least one calculation stopped for want of memory: 137 s on 16 vCPUs (AMD EPYC).", "r²SCAN Fermi sheets at 295 K, with their orbits in a magnetic field, in our DFT code (12 atoms): 64 s on 16 vCPUs (Intel Xeon).", "r²SCAN Fermi sheets at 0 K, with their orbits in a magnetic field, in our DFT code, 2 runs (12 atoms): 60 to 267 s each on 16 vCPUs (Intel Xeon).", "PBEsol Fermi sheets at 295 K, with their orbits in a magnetic field, in our DFT code, in which at least one calculation stopped for want of memory: 260 s on 16 vCPUs (Intel Xeon).", "PBEsol Fermi sheets at 295 K, with their orbits in a magnetic field, in our DFT code (12 atoms): 51 s on 16 vCPUs (Intel Xeon).", "LAK Fermi sheets at 295 K, with their orbits in a magnetic field, in our DFT code, in which at least one calculation stopped for want of memory: 362 s on 16 vCPUs (Intel Xeon).", "LAK Fermi sheets at 295 K, with their orbits in a magnetic field, in our DFT code (12 atoms): 79 s on 16 vCPUs (Intel Xeon).", "HSE06 Fermi sheets at 295 K, with their orbits in a magnetic field, in our DFT code (12 atoms): 278 s on 16 vCPUs (AMD EPYC).", "r²SCAN phonons and their Hall coefficient, in our DFT code (12 atoms): 5,265 s on 32 vCPUs (AMD EPYC 9755).", "r²SCAN Fermi sheets at 295 K, for the sum over their triangles, in our DFT code (12 atoms): 93 s on 16 vCPUs (AMD EPYC).", "PBEsol Fermi sheets at 295 K, for the sum over their triangles, in our DFT code (12 atoms): 29 s on 16 vCPUs (AMD EPYC).", "LAK Fermi sheets at 295 K, for the sum over their triangles, in our DFT code (12 atoms): 30 s on 16 vCPUs (AMD EPYC)."]}